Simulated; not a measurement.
{"formula": "K3CoCl5", "space_group": "I4/mcm", "property": "magnetic ground state among collinear orders", "method": {"name": "r²SCAN+U+rVV10 (U = 2.3 eV on Co)", "program": "dft", "known_error": "On oxides and halides with a U in our tests, it told rightly whether a magnet has a net moment or is an antiferromagnet in 158 of 184, missed measured ordered moments by 0.3 μB on average, and gave an order to 10 of 11 that really have none. Its competing phases and elements may have used any of our builds. Put on one zero, their energies agreed within 0.13 meV per atom in nine of ten, but about one magnetic run in fifty ended in another state."}, "notes": ["The moments are spins alone, and a site's is that within a sphere whose radius is about 0.4 of its atom's shortest bond.", "A label such as Cl2 counts that element's sites, in the structure's order.", "In our tests on five chlorides and bromides, the gap in r²SCAN with a U was up to 1.5 eV too narrow."], "caution": "Some of these results are doubtful; see the notes after them.", "structure": {"cell": {"a": 8.282, "c": 13.976}, "sites": [["K", "4a", 0, 0, 0.25], ["K", "8h", 0.158, 0.658, 0], ["Co", "4b", 0, 0.5, 0.25], ["Cl", "4c", 0, 0, 0], ["Cl", "16l", 0.151, 0.651, 0.3506]], "relaxed_in": "r²SCAN+U+rVV10 (U = 2.3 eV on Co)", "starting_structure": "a calculated one from the Alexandria database"}, "values": {"magnetic_order": "antiferromagnetic", "kind_of_order_is_decided_in_this_method": false, "net_moment_μB_per_formula_unit": 0.0, "site_moments_μB": {"Co": [2.57, -2.57], "Cl2": [0.05, -0.05]}, "list_of_orders": [{"order": "the ground state's order (spins opposed in all of the Co–Co pairs at 5.86 Å and all at 6.99 Å)", "energy_meV_per_magnetic_atom": -0.4}, {"order": "spins opposed in half of the Co–Co pairs at 5.86 Å and all at 6.99 Å", "energy_meV_per_magnetic_atom": -0.2}, {"order": "spins opposed in all of the Co–Co pairs at 5.86 Å and none at 6.99 Å", "energy_meV_per_magnetic_atom": -0.2}, {"order": "spins opposed in half of the Co–Co pairs at 5.86 Å and half at 6.99 Å", "energy_meV_per_magnetic_atom": -0.2}, {"order": "parallel spins", "energy_meV_per_magnetic_atom": 0}]}, "ground_state": {"method": "r²SCAN+U+rVV10", "program": "dft", "energy_above_hull_meV_per_atom": 4}, "notes_on_the_results": {"notes": ["By their coarse meshes of k-points, the list's energies can be several meV off.", "The lowest orders that were compared lie within 1 meV per magnetic atom of each other, so in this method the crystal would order only below about 10 K, if at all, unless other pairs of spins couple more strongly.", "The magnetic order is undecided, since the lowest states are too close to rank with confidence. One of them has a net moment of 3.0 μB per formula unit, and the values are for another. Spins are opposed in all of the Co–Co pairs at 5.86 Å and in all at 6.99 Å. The spins form alternating (101) layers, 3.6 Å apart.", "This is the lowest state found from eight collinear starts. The list's distances and energies, per Co, are from rougher runs with fewer k-points, on the structure relaxed from parallel spins. With the full k-points, and relaxed only where that promised a gain, this state lies 0.4 meV per Co below parallel spins. Relaxing this order promised next to no gain, so its structure is the one to which the parallel start relaxed. The gap depends on the order: in r²SCAN+U+rVV10 and on the same k-points, another state, with a net moment of 3.0 μB per formula unit, has a gap that is 0.14 eV narrower. The list leaves out further states, from −0.1 up.", "The electrons with a U may settle in several states, and this is the lowest that a search found in this cell."]}}